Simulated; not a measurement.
{"title": "Selective deposition: binding and first reactions of Si₂H₆ [disilane] on amorphous SiO₂ with 4.1 OH per nm²", "notation": "A star marks what is bound to the surface. SiH₃ is silyl.", "series": [{"series": "Selective deposition: Si₂H₆ [disilane] on each surface", "what_changes": "the surface"}, {"series": "Selective deposition: each precursor on amorphous SiO₂ with 4.1 OH per nm²", "what_changes": "the precursor"}], "method": {"slab": "The slab was cut from a glass that the learned potential PET-MAD-S 1.6 quenched from the melt, and that r²SCAN+rVV10 relaxed to zero stress. Its lower part is held, and the cut bonds there are capped with H or OH. That potential chose which silanols to condense, and annealed the top, and r²SCAN+rVV10 then chose among several forms. For this record DFT relaxed all but the 34 held atoms of the slab's 101 (Si₂₉H₁₂O₆₀), in a periodic cell of 12.05 by 12.04 Å at 91° (1.45 nm²) that is 30 Å high.", "dft": "Plane-wave PAW DFT, with a cutoff of 540 eV (around which the plane waves fade out), the Γ point alone, Gaussian smearing of 0.01 eV and a dipole correction. Each gas is one molecule in a box, at the same cutoff. Structures were converged on r²SCAN+rVV10's own forces, to 0.03 eV/Å unless a doubt says otherwise, by our optimiser, in which a learned potential only chooses the next point. Each energy is then a single point with a search for lower electronic states, magnetic ones included. The values in HSE06-D3(BJ), optB88-vdW, rev-vdW-DF2 and ωB97M-V are such single points on r²SCAN+rVV10's structures, and not those methods' own minima or saddles.", "search_for_poses": "Poses of the whole molecule were proposed by the learned potential PET-MAD-S 1.6.0 and another learned potential, from 240 starts and by brief heating. DFT relaxed 6 of the lowest. The bound state is the lowest that stayed whole, of those and of the reactions' own starts, and a lower one may exist.", "search_for_reactions": "The sorts of reaction were chosen by rule, from the molecule's groups and the face's sites. Each was searched with the potential PET-MAD (PET-MAD-S 1.6, learned from r²SCAN without spin), with D3(BJ) added, from many docked starts at a few sites of each kind and from the lowest poses, by climbing from half-made bonds and by driving them. A second search with a learned potential proposed further paths. DFT followed the likeliest paths of the likeliest sorts, going by their tops and by how firmly their products are held. A product is its own path's, where one was joined, and a lower one may lie at another site. A saddle has a negative curvature in DFT, and was followed down on both sides unless its outcome says otherwise. No barrier was searched for between the gas, the bound state and a path's own start. A lower path, or another reaction altogether, may exist.", "warnings": "The optimiser's points go through the program's interface for dynamics, which can warn of a trajectory's energy whenever the search jumps to an unrelated structure. A real change of electronic state at a given structure shows against its single point, and is then listed as a doubt.", "states": "All of these are r²SCAN+rVV10's, unless a key names another method. An atom's number is its place in the cell, and a bonded neighbour is any atom within about 1.3 times the sum of the covalent radii, which at a saddle can be a mere contact. Energies count from the surface before the step, with any arriving gas far away. An imaginary wavenumber is from DFT's curvature along a direction that the optimiser's model gave, so its size is a lower limit. Bader's charges are left out where their basins were doubtful, and on a slab with covalent bonds between like atoms, where their signs can mislead. Löwdin's are on another scale, and are too positive by the electrons that their orbitals miss, as their mean shows. A slab's gap and edges are those of the whole thin slab at its k-points, surface states and underside included, so they aren't the material's own. Where a molecule has no bound empty level, its LUMO is a state of its box. The dipole is the whole cell's, and is positive where its positive end is on top. Lists of vibrations hold the other atoms still, and so can give a smaller imaginary one. Positions are those of the molecule and the atoms that hold it, with the vacuum along +z."}, "known_errors": ["This method's transition states missed our check against measurements: r²SCAN+rVV10 put 18 of 19, mostly of small molecules on silicon and metals, lower against the gas than experiments do, and was off by 0.38 eV on average (76% of their mean size, or 3.7 decades in a rate at 250 °C), and rev-vdW-DF2 by 0.30 eV (59%). A second check judged r²SCAN+rVV10's mean errors by pass marks that we fixed beforehand. Its measurements are mostly of small molecules, and its desorptions mostly of weakly bound ones, near 200 K. The 55 free-energy barriers to desorption from metals were 22% off, mostly too high, which passes, but is no better than guessing one value for all (rev-vdW-DF2 was 30% off, mostly too low, and misses). Without Au and Ag r²SCAN+rVV10's error is 32%, which would miss. The 31 on bare oxides and graphite were 18% off, which passes (rev-vdW-DF2 was 29% off, and misses). The 20 prefactors of desorption were 1.5 decades off, mostly too high, which only just passes, but is no better than guessing one value for all. The 16 free-energy barriers to a first reaction on metals were 26% off, mostly too low, which misses (rev-vdW-DF2 was 26% off, mostly too low, and misses). The 14 free-energy barriers to a layer's decomposition on metals were 51% off, mostly too high, which misses, and is no better than guessing one value for all (rev-vdW-DF2 was 50% off, and misses). The worst was four times too high, in a perfect layer that left its fragments no free site, and 3 more layers gave no value. The 10 chances that a precursor reacts at a collision were 4.2 decades off, too high in 8, which misses, and is no better than guessing one value for all (rev-vdW-DF2 was 4.0 decades off, too high in 8, and misses). About half of those references are our estimates from the dose that saturates a face, whereas the calculation is for its best site. The 12 chances that H₂ or CH₄ reacts at a collision with a metal were 1.6 decades off, too high in 12, which passes (rev-vdW-DF2 was 1.0 decades off, too high in 10, and passes). The 43 full layers' densities were 27% off, which misses. On metals the outcome was right for 42 of 43 molecules that react on heating, and 18 of 27 that leave whole, which misses. Another 5 of its slowest cases hadn't ended. No rate was checked for a precursor of Mo, Ru or Hf, on a native oxide, or for any precursor on a layer.", "In r²SCAN+rVV10, 39 bound states moved by 0.02 eV on average (1% of the binding), and by 0.2 eV at most. The tops of 34 fastest reactions moved by 0.11 eV (11% of the barrier): four were lower by 0.1 to 0.5 eV, and three were higher, the worst by 0.8 and 1.2 eV. Once a slower reaction's top fell by 0.5 eV, which made it the fastest. Both searches share their potentials and their rules for sites, so they can miss the same path.", "Outside the rates, energies are electronic ones, extrapolated to no smearing, with no zero-point, thermal or entropy terms and no spin–orbit coupling. They hold for this slab and coverage, and the slab's size wasn't varied for this case.", "The face is one ideal slab, without steps, defects or impurities other than any that its description names, and it carries one such molecule in each cell.", "These are calculated steps on ideal slabs, and no forecast of whether or where a film grows, even where the methods agree. A rule that we built on such steps called 22 of 50 published cases of selective deposition rightly (44%), where always saying “no selectivity” gets 25.", "The SiO₂ slab isn't in its lowest form. The values here count from the slab as it was prepared, unless they say otherwise."], "doubts": ["This is one patch of 1.5 nm² of one glass, whose sites differ from each other and from other patches'. It has strained small rings, and hollows about 5 Å deep."], "binding": {"value": {"quantity": "adsorption energy, which is negative where it binds. With its sign turned it's the barrier to desorption, if none lies in the way of adsorption", "eV": {"r²SCAN+rVV10": -0.51, "HSE06-D3(BJ)": -0.66, "optB88-vdW": -0.71, "rev-vdW-DF2": -0.51, "ωB97M-V": -0.56}, "agreement": "The slab's 5 methods with dispersion agree on the sign, and span 0.20 eV, or 39% of r²SCAN+rVV10's value."}, "relaxed_poses_above_the_lowest_in_r²SCAN+rVV10_eV": "0.00, 0.00, 0.00, 0.01, 0.05, 0.09. These are the relaxations' own energies, before any search for a lower magnetic state.", "held_by": "1 dihydrogen bond between its H and the face's H", "shortest_distances_Å": {"its H to the face's H": 1.79}, "states": {"the surface alone": {"bonded_neighbours_Å": {"O94": "H95 0.97, Si72 1.60", "H101": "O100 0.96"}, "bader_charges_e": {"O94": -1.48, "H101": 0.62}, "loewdin_charges_e": {"O94": -0.76, "H101": 0.45, "mean of all atoms": 0.07}, "gap_eV": {"r²SCAN+rVV10": 6.22, "HSE06-D3(BJ)": 7.34}, "band_edges_from_the_vacuum_eV": {"r²SCAN+rVV10": {"highest_filled": -8.15, "lowest_empty": -1.93}, "HSE06-D3(BJ)": {"highest_filled": -9.09, "lowest_empty": -1.75}}, "dipole_e_Å": -0.49}, "the free molecule": {"bonded_neighbours_Å": {"Si102": "H103 1.48, H105 1.48, H104 1.48, Si106 2.33", "H107": "Si106 1.48"}, "loewdin_charges_e": {"Si102": 0.4, "H107": -0.07, "mean of all atoms": 0.05}, "homo_lumo_gap_eV": {"r²SCAN+rVV10": 7.19, "HSE06-D3(BJ)": 7.47}}, "the bound molecule": {"bonded_neighbours_Å": {"O94": "H95 0.97, Si72 1.60", "H101": "O100 0.97", "Si102": "H103 1.48, H104 1.48, H105 1.48, Si106 2.34", "H107": "Si106 1.49"}, "loewdin_charges_e": {"O94": -0.76, "H101": 0.43, "Si102": 0.4, "H107": -0.14, "mean of all atoms": 0.07}, "gap_eV": {"r²SCAN+rVV10": 5.63, "HSE06-D3(BJ)": 6.31}, "dipole_e_Å": -0.48}}, "vibrations": {"method": "r²SCAN+rVV10, harmonic, with imaginary wavenumbers written as negative", "moving_atoms": "H6Si2", "zero_point_energy_less_the_reactants_eV": 0.03, "wavenumbers_per_cm": [2254, 2232, 2221, 2216, 2210, 2178, 954, 939, 935, 924, 896, 818, 636, 621, 428, 400, 370, 215, 169, 93, 70, 61, 43, 33]}, "positions_Å": "Si72 8.24 6.46 14.73; O94 7.12 7.41 15.36; H95 7.04 8.35 15.13; O100 -0.96 5.32 15.85; H101 -0.20 4.73 15.94; Si102 4.40 5.49 15.51; H103 5.62 5.06 16.23; H104 4.70 5.65 14.06; H105 3.92 6.77 16.07; Si106 2.79 3.82 15.83; H107 1.44 4.28 15.39; H108 2.67 3.48 17.27; H109 3.09 2.58 15.07"}, "reactions": [{"sort": "exchange of its H with the face's O–H", "equation": "O–H* + Si₂H₆ → O–SiH₂(SiH₃)* + H₂", "reacting_bonds": {"where_the_path's_search_began": "at an OH bonded to one Si, with the proton of a neighbour, an OH bonded to one Si", "bonds_to_form": ["H99–H103", "Si102–O96"], "bonds_to_break": ["O98–H99", "Si102–H103"], "pairs_that_the_search_drew_together": ["H97–O98"], "bonds_free_to_break_or_stay": ["O96–H97"]}, "outcome": "One saddle was found on the path.", "values": [{"quantity": "barrier, from the bound molecule to the highest saddle", "eV": {"r²SCAN+rVV10": 1.56, "HSE06-D3(BJ)": 1.67, "optB88-vdW": 1.6, "rev-vdW-DF2": 1.55, "ωB97M-V": 1.83}, "agreement": "The slab's 5 methods with dispersion span 0.28 eV, or 18% of r²SCAN+rVV10's value."}, {"quantity": "energy of the highest saddle, from the reactants apart", "eV": {"r²SCAN+rVV10": 1.05, "HSE06-D3(BJ)": 1.01, "optB88-vdW": 0.9, "rev-vdW-DF2": 1.04, "ωB97M-V": 1.27}, "agreement": "The slab's 5 methods with dispersion agree on the sign, and span 0.37 eV, or 35% of r²SCAN+rVV10's value."}, {"quantity": "reaction energy with all the products on the surface, from the reactants apart", "eV": {"r²SCAN+rVV10": -1.02, "HSE06-D3(BJ)": -1.08, "optB88-vdW": -1.28, "rev-vdW-DF2": -1.03, "ωB97M-V": -1.08}, "agreement": "The slab's 5 methods with dispersion agree on the sign, and span 0.26 eV, or 25% of r²SCAN+rVV10's value."}, {"quantity": "reaction energy with the by-product in the gas, from the reactants apart", "eV": {"r²SCAN+rVV10": -0.98, "HSE06-D3(BJ)": -1.02, "optB88-vdW": -1.22, "rev-vdW-DF2": -0.98, "ωB97M-V": -1.03}, "agreement": "The slab's 5 methods with dispersion agree on the sign, and span 0.24 eV, or 24% of r²SCAN+rVV10's value."}, {"quantity": "desorption energy of the by-product, which includes the surface's relaxation afterwards, with no barrier searched for", "eV": {"r²SCAN+rVV10": 0.04, "HSE06-D3(BJ)": 0.06, "optB88-vdW": 0.06, "rev-vdW-DF2": 0.04, "ωB97M-V": 0.05}, "agreement": "The slab's 5 methods with dispersion agree on the sign, and span 0.02 eV, about a value near zero."}], "states": [{"state": "the path's start", "is": "a minimum", "energy_eV": -0.39, "lengths_Å": {"H99–H103": 4.8, "Si102–O96": 3.14, "O98–H99": 0.96, "Si102–H103": 1.48, "H97–O98": 1.79, "O96–H97": 0.97}, "bonded_neighbours_Å": {"O96": "H97 0.97, Si72 1.61", "H97": "O96 0.97", "O98": "H99 0.96, Si74 1.63", "H99": "O98 0.96", "Si102": "H103 1.48, H104 1.49, H105 1.49, Si106 2.34", "H103": "Si102 1.48"}, "loewdin_charges_e": {"O96": -0.77, "H97": 0.41, "O98": -0.75, "H99": 0.45, "Si102": 0.4, "H103": -0.06, "mean of all atoms": 0.07}, "gap_eV": {"r²SCAN+rVV10": 5.66, "HSE06-D3(BJ)": 6.33}, "dipole_e_Å": -0.29}, {"state": "the saddle", "is": "a saddle", "energy_eV": 1.05, "lengths_Å": {"H99–H103": 1.04, "Si102–O96": 1.82, "O98–H99": 1.17, "Si102–H103": 1.73, "H97–O98": 1.4, "O96–H97": 1.07}, "angles_deg": {"O98–H99–H103": 160, "Si102–H103–H99": 119, "H103–Si102–O96": 81, "H97–O96–Si102": 110}, "imaginary_wavenumber_per_cm": 955, "bonded_neighbours_Å": {"O96": "H97 1.07, Si72 1.68, Si102 1.82", "H97": "O96 1.07", "O98": "H99 1.17, Si74 1.61", "H99": "O98 1.17", "Si102": "H105 1.49, H104 1.53, H103 1.73, O96 1.82, Si106 2.34", "H103": "Si102 1.73"}, "loewdin_charges_e": {"O96": -0.71, "H97": 0.4, "O98": -0.76, "H99": 0.29, "Si102": 0.69, "H103": -0.19, "mean of all atoms": 0.07}, "gap_eV": {"r²SCAN+rVV10": 4.4, "HSE06-D3(BJ)": 5.09}, "dipole_e_Å": -0.56}, {"state": "the path's end", "is": "a minimum", "energy_eV": -1.02, "lengths_Å": {"H99–H103": 0.74, "Si102–O96": 1.67, "O98–H99": 2.75, "Si102–H103": 4.19, "H97–O98": 0.97, "O96–H97": 1.87}, "bonded_neighbours_Å": {"O96": "Si72 1.63, Si102 1.67", "H97": "O98 0.97", "O98": "H97 0.97, Si74 1.60", "H99": "H103 0.74", "Si102": "H105 1.48, H104 1.49, O96 1.67, Si106 2.34", "H103": "H99 0.74"}, "loewdin_charges_e": {"O96": -0.81, "H97": 0.41, "O98": -0.76, "H99": 0.04, "Si102": 0.82, "H103": 0.03, "mean of all atoms": 0.07}, "gap_eV": {"r²SCAN+rVV10": 5.59, "HSE06-D3(BJ)": 6.35}, "dipole_e_Å": -0.48}, {"state": "the surface after the step", "is": "a minimum", "lengths_Å": {"Si102–O96": 1.66, "H97–O98": 0.97, "O96–H97": 1.88}, "bonded_neighbours_Å": {"O96": "Si72 1.63, Si102 1.66", "H97": "O98 0.97", "O98": "H97 0.97, Si74 1.60", "Si102": "H105 1.48, H104 1.49, O96 1.66, Si106 2.34"}, "loewdin_charges_e": {"O96": -0.81, "H97": 0.41, "O98": -0.76, "Si102": 0.82, "mean of all atoms": 0.07}, "gap_eV": {"r²SCAN+rVV10": 5.61, "HSE06-D3(BJ)": 6.36}, "band_edges_from_the_vacuum_eV": {"r²SCAN+rVV10": {"highest_filled": -7.52, "lowest_empty": -1.9}, "HSE06-D3(BJ)": {"highest_filled": -8.04, "lowest_empty": -1.68}}, "dipole_e_Å": -0.47}, {"state": "the leaving gas", "is": "a molecule of H₂", "lengths_Å": {"H99–H103": 0.74}, "bonded_neighbours_Å": {"H99": "H103 0.74", "H103": "H99 0.74"}, "bader_charges_e": {"H99": 0.0, "H103": 0.0}, "loewdin_charges_e": {"H99": 0.04, "H103": 0.04, "mean of all atoms": 0.04}, "homo_lumo_gap_eV": {"r²SCAN+rVV10": 10.91, "HSE06-D3(BJ)": 11.49}}], "vibrations_at_its_top": {"method": "r²SCAN+rVV10, harmonic, with imaginary wavenumbers written as negative", "moving_atoms": "H8O2Si2", "zero_point_energy_less_the_reactants_eV": -0.09, "wavenumbers_per_cm": [2229, 2213, 2188, 2177, 2032, 1975, 1772, 1653, 1368, 1265, 1078, 1054, 1012, 992, 937, 924, 912, 860, 755, 709, 617, 615, 545, 490, 426, 413, 356, 290, 271, 195, 176, 163, 106, 67, 46, -947]}, "positions_Å": {"the saddle": "Si72 8.37 6.41 14.72; Si74 7.43 1.92 14.85; O96 7.45 5.38 15.67; H97 7.72 4.34 15.77; O98 7.55 2.98 16.06; H99 6.65 3.45 16.63; Si102 5.69 5.59 16.07; H103 5.99 4.17 17.00; H104 5.73 6.87 15.24; H105 5.24 6.17 17.37; Si106 4.15 4.40 14.78; H107 4.18 2.93 15.02; H108 4.36 4.67 13.34; H109 2.80 4.88 15.16", "the surface after the step": "Si72 8.39 6.50 14.69; Si74 7.41 1.93 14.84; O96 7.34 5.72 15.66; H97 7.56 3.87 15.96; O98 7.47 2.92 16.11; Si102 5.75 6.02 16.03; H104 5.44 7.43 15.66; H105 5.59 5.86 17.49; Si106 4.32 4.58 14.85; H107 4.53 3.15 15.20; H108 4.46 4.78 13.39; H109 2.94 4.95 15.27"}}, {"sort": "exchange of its SiH₃ with the face's O–H", "equation": "O–H* + Si₂H₆ → O–SiH₃* + SiH₄", "outcome": "DFT joined no sound path from the reactants to the product. A proposed top converged to a saddle, which wasn't followed down.", "doubts": ["Some of these results are doubtful; see the notes after them."], "values": [{"quantity": "barrier, from the bound molecule to the highest saddle", "eV": {"r²SCAN+rVV10": 1.84, "HSE06-D3(BJ)": 1.91, "optB88-vdW": 1.92, "rev-vdW-DF2": 1.82, "ωB97M-V": 1.98}, "agreement": "The slab's 5 methods with dispersion span 0.16 eV, or 9% of r²SCAN+rVV10's value."}, {"quantity": "energy of the highest saddle, from the reactants apart", "eV": {"r²SCAN+rVV10": 1.33, "HSE06-D3(BJ)": 1.25, "optB88-vdW": 1.21, "rev-vdW-DF2": 1.31, "ωB97M-V": 1.42}, "agreement": "The slab's 5 methods with dispersion agree on the sign, and span 0.21 eV, or 16% of r²SCAN+rVV10's value."}, {"quantity": "reaction energy with the by-product in the gas, from the reactants apart", "eV": {"r²SCAN+rVV10": -1.11, "HSE06-D3(BJ)": -1.07, "optB88-vdW": -1.2, "rev-vdW-DF2": -1.07, "ωB97M-V": -1.21}, "agreement": "The slab's 5 methods with dispersion agree on the sign, and span 0.14 eV, or 13% of r²SCAN+rVV10's value."}], "states": [{"state": "the saddle", "lengths_Å": {"H93–Si106": 2.16, "Si102–O92": 1.87, "O92–H93": 1.04, "Si102–Si106": 2.68}, "imaginary_wavenumber_per_cm": 410, "bonded_neighbours_Å": {"O92": "H93 1.04, Si71 1.68, Si102 1.87", "H93": "O92 1.04", "Si102": "H103 1.48, H105 1.49, H104 1.50, O92 1.87, Si106 2.68", "Si106": "H108 1.49, H107 1.50, H109 1.52, Si102 2.68"}, "bader_charges_e": {"O92": -1.55, "H93": 0.53, "Si102": 2.67, "Si106": 1.67}, "loewdin_charges_e": {"O92": -0.71, "H93": 0.35, "Si102": 0.72, "Si106": 0.13, "mean of all atoms": 0.07}, "gap_eV": {"r²SCAN+rVV10": 3.93, "HSE06-D3(BJ)": 4.54}, "dipole_e_Å": -0.77}, {"state": "the surface after the step", "is": "a minimum", "lengths_Å": {"Si102–O92": 1.64}, "bonded_neighbours_Å": {"O92": "Si71 1.61, Si102 1.64", "Si102": "H105 1.48, H103 1.48, H104 1.49, O92 1.64"}, "bader_charges_e": {"O92": -1.69, "Si102": 2.96}, "loewdin_charges_e": {"O92": -0.82, "Si102": 1.02, "mean of all atoms": 0.07}, "gap_eV": {"r²SCAN+rVV10": 6.23, "HSE06-D3(BJ)": 7.35}, "band_edges_from_the_vacuum_eV": {"r²SCAN+rVV10": {"highest_filled": -8.31, "lowest_empty": -2.08}, "HSE06-D3(BJ)": {"highest_filled": -9.21, "lowest_empty": -1.85}}, "dipole_e_Å": -0.61}], "notes_on_the_results": {"doubts": ["Its saddle is DFT's version of a proposed path's top, and wasn't joined to the reactants and the product, so a higher one may lie on the way."]}}], "rates": {"about": "Rates are by transition-state theory, from each named method's energies on r²SCAN+rVV10's structures, with a value for each temperature. The spread is the range of the methods' logarithms. rev-vdW-DF2 and optB88-vdW are close kin, so their agreement shows little. Gases are ideal, with their translation, rigid rotation, symmetry number and spin. Calculated vibrations are r²SCAN+rVV10's harmonic ones, of the whole molecule and of the surface's light atoms that it engages. A small imaginary one counts as real, and any under 50 cm⁻¹ is raised to that. Estimated vibrations come from a rule of ours, which turns a gas's rigid motions into soft vibrations and is fitted to calculated ones, so their prefactors are only typical ones. On 919 calculated states, most of them outside that fit, it misses the free energy's thermal part by 12% on average (about 13-fold in a rate at 280 °C), and by far more with bulky ligands, so it's shifted to match a like calculated state where there is one. Every site is taken to cover 0.2 nm², to match the calculated one, to ignore its neighbours and to trap each molecule that strikes it while it's empty. Desorption follows from that by detailed balance. “At once” marks a constant over kT/h, about 10¹³ s⁻¹, where this theory fails and no spread is given. A reaction's rate is how fast an unreacted site is converted for good, if that were its only reaction. A product can fall back until its by-product leaves, or until a further step uses it up, which is assumed to take a second. Only the time that a site spends unreacted is counted, so a rate can exceed that step's. The rate includes the wait for a molecule, so it can't exceed the collisions, and methods that all reach that limit may still differ on the barrier. Tunnelling, other conformers and a weakly bound molecule's free gliding are left out, so the spread isn't the whole error. These are single steps on an ideal face, and not rates of growth.", "celsius": [150, 250, 350, 450], "gas_pressure_Pa": 10, "log10_collisions_with_a_site_per_second": [4.5, 4.5, 4.4, 4.4], "the_whole_molecule": {"vibrations": "calculated", "entropy_of_adsorption_J_per_mol_K_at_250_C_and_1_bar": -136, "desorption": {"log10_prefactor_per_second_at_250_C": 15.4, "arrhenius_activation_energy_eV_at_250_C": {"r²SCAN+rVV10": 0.39, "rev-vdW-DF2": 0.4, "optB88-vdW": 0.59, "HSE06-D3(BJ)": 0.55, "ωB97M-V": 0.45}, "log10_rate_constant_per_second": {"r²SCAN+rVV10": [10.7, 11.6, 12.2, 12.6], "rev-vdW-DF2": [10.6, 11.5, 12.1, 12.5], "optB88-vdW": [8.3, 9.7, 10.6, 11.2], "HSE06-D3(BJ)": [8.8, 10.1, 10.9, 11.5], "ωB97M-V": [10.0, 11.0, 11.7, 12.2], "spread": [2.4, 1.9, 1.6, 1.4]}}, "log10_share_of_sites_taken_if_it_did_not_react": {"r²SCAN+rVV10": [-6.1, -7.1, -7.7, -8.2], "rev-vdW-DF2": [-6.1, -7.1, -7.7, -8.1], "optB88-vdW": [-3.8, -5.2, -6.1, -6.8], "HSE06-D3(BJ)": [-4.3, -5.6, -6.5, -7.1], "ωB97M-V": [-5.5, -6.6, -7.3, -7.8], "spread": [2.3, 1.9, 1.6, 1.4]}}, "reactions": [{"equation": "O–H* + Si₂H₆ → O–SiH₂(SiH₃)* + H₂", "vibrations": "calculated", "over_its_transition_state_from_the_bound_molecule": {"log10_prefactor_per_second_at_250_C": 10.7, "arrhenius_activation_energy_eV_at_250_C": {"r²SCAN+rVV10": 1.38, "rev-vdW-DF2": 1.38, "optB88-vdW": 1.43, "HSE06-D3(BJ)": 1.49, "ωB97M-V": 1.66}, "log10_rate_constant_per_second": {"r²SCAN+rVV10": [-5.8, -2.6, -0.5, 1.0], "rev-vdW-DF2": [-5.7, -2.6, -0.5, 1.1], "optB88-vdW": [-6.3, -3.1, -0.9, 0.7], "HSE06-D3(BJ)": [-7.1, -3.7, -1.4, 0.2], "ωB97M-V": [-9.1, -5.3, -2.7, -0.9], "spread": [3.4, 2.7, 2.2, 2.0]}}, "log10_reverse_rate_constant_per_second": {"r²SCAN+rVV10": [-15.0, -10.5, -7.5, -5.3], "rev-vdW-DF2": [-15.0, -10.5, -7.5, -5.3], "optB88-vdW": [-16.3, -11.5, -8.3, -6.0], "HSE06-D3(BJ)": [-15.3, -10.8, -7.7, -5.5], "ωB97M-V": [-18.4, -13.3, -9.8, -7.3], "spread": [3.4, 2.8, 2.3, 2.0]}, "desorption_of_its_by_product": {"log10_prefactor_per_second_at_250_C": 12.0, "log10_rate_constant_per_second": {"r²SCAN+rVV10": [12.7, 12.6, 12.5, 12.4], "rev-vdW-DF2": [12.6, 12.5, 12.4, 12.3], "optB88-vdW": [12.4, 12.4, 12.3, 12.2], "HSE06-D3(BJ)": [12.4, 12.3, 12.3, 12.2], "ωB97M-V": [12.5, 12.4, 12.4, 12.3], "spread": [0.3, 0.3, 0.2, 0.2]}}, "log10_chance_that_a_colliding_molecule_reacts_before_it_leaves": {"r²SCAN+rVV10": [-16.4, -14.2, -12.7, -11.5], "rev-vdW-DF2": [-16.3, -14.1, -12.6, -11.5], "optB88-vdW": [-14.6, -12.7, -11.4, -10.5], "HSE06-D3(BJ)": [-16.0, -13.8, -12.4, -11.3], "ωB97M-V": [-19.1, -16.3, -14.5, -13.1], "spread": [4.5, 3.6, 3.1, 2.6]}, "log10_rate_per_site_per_second_if_it_were_the_only_reaction": {"r²SCAN+rVV10": [-11.9, -9.7, -8.2, -7.1], "rev-vdW-DF2": [-11.8, -9.7, -8.2, -7.1], "optB88-vdW": [-10.1, -8.3, -7.0, -6.1], "HSE06-D3(BJ)": [-11.5, -9.4, -7.9, -6.9], "ωB97M-V": [-14.6, -11.9, -10.0, -8.7], "spread": [4.5, 3.6, 3.0, 2.6]}}, {"equation": "O–H* + Si₂H₆ → O–SiH₃* + SiH₄", "vibrations": "calculated and estimated", "over_its_transition_state_from_the_bound_molecule": {"log10_prefactor_per_second_at_250_C": 11.5, "log10_rate_constant_per_second": {"r²SCAN+rVV10": [-9.5, -5.5, -2.8, -0.8], "rev-vdW-DF2": [-9.3, -5.3, -2.6, -0.7], "optB88-vdW": [-10.4, -6.3, -3.4, -1.4], "HSE06-D3(BJ)": [-10.4, -6.2, -3.4, -1.3], "ωB97M-V": [-11.1, -6.8, -3.9, -1.8], "spread": [1.8, 1.5, 1.3, 1.1]}}, "log10_rate_per_site_per_second_if_it_were_the_only_reaction": {"r²SCAN+rVV10": [-15.6, -12.6, -10.5, -9.0], "rev-vdW-DF2": [-15.4, -12.4, -10.3, -8.8], "optB88-vdW": [-14.2, -11.4, -9.5, -8.2], "HSE06-D3(BJ)": [-14.7, -11.8, -9.9, -8.4], "ωB97M-V": [-16.6, -13.4, -11.2, -9.5], "spread": [2.4, 2.0, 1.7, 1.3]}}]}, "run_times": ["placing of the adsorbate's starts, by geometry alone: 2 s on 4 vCPUs (AMD EPYC).", "relaxations with a learned potential, and not DFT, 2 runs (109 atoms): 3 to 39 s each on one shared H100.", "anneals by molecular dynamics, and relaxations with a learned potential, and not DFT, 3 runs (104 to 109 atoms): 31 to 48 s each on one shared H100.", "search for poses with the learned potential PET-MAD-S 1.6.0 and D3 (109 atoms): 1,765 s on 16 vCPUs (AMD EPYC).", "r²SCAN+rVV10 relaxation, with the learned potential PET-MAD choosing the steps, 13 runs (101 to 109 atoms): 34 to 130 s each on 16 vCPUs (AMD EPYC, Intel Xeon).", "r²SCAN+rVV10 single point, with a search for lower electronic states, 13 runs (101 to 109 atoms): 43 to 191 s each on 16 vCPUs (AMD EPYC, Intel Xeon).", "r²SCAN+rVV10 relaxation of a molecule in the DFT code, with the learned potential PET-MAD choosing the steps, 3 runs (2 to 8 atoms): 13 to 55 s each on 8 vCPUs (AMD EPYC, Intel Xeon).", "r²SCAN+rVV10 single point of a molecule in the DFT code, with a search for lower electronic states, 3 runs (2 to 8 atoms): 24 to 63 s each on 8 vCPUs (AMD EPYC, Intel Xeon).", "search for the step's paths with the learned potential PET-MAD and D3(BJ), 2 runs (109 atoms): 1,779 to 5,288 s each on 16 vCPUs (AMD EPYC, Intel Xeon).", "first guesses at the step's saddles with the learned potential PET-MAD and D3(BJ), 2 runs (109 atoms): 314 to 447 s each on 16 vCPUs (AMD EPYC).", "searches for saddles and their ends with a learned potential, and not DFT, 6 runs (109 atoms): 32 to 550 s each on one shared H100.", "turning groups about their bonds, with no energies, 2 runs: 3 to 4 s each on 4 vCPUs (AMD EPYC).", "checks of the proposed structures with the learned potential PET-MAD and D3(BJ), 2 runs (109 atoms): 95 to 311 s each on 8 vCPUs (AMD EPYC, Intel Xeon).", "r²SCAN+rVV10 search for saddles and their ends in the DFT code, with the learned potential PET-MAD choosing the steps, 2 runs (109 atoms): 802 to 13,061 s each on 32 vCPUs (AMD EPYC, Intel Xeon).", "rev-vdW-DF2 single point of a molecule in the DFT code, with a search for lower electronic states, 3 runs (2 to 8 atoms): 28 to 46 s each on 8 vCPUs (Intel Xeon).", "optB88-vdW single point of a molecule in the DFT code, with a search for lower electronic states, 3 runs (2 to 8 atoms): 26 to 47 s each on 8 vCPUs (Intel Xeon).", "HSE06-D3(BJ) single point of a molecule in the DFT code, with a search for lower electronic states, 3 runs (2 to 8 atoms): 17 to 32 s each on 8 vCPUs (AMD EPYC, Intel Xeon).", "ωB97M-V single point of a molecule in the DFT code, with a search for lower electronic states, 3 runs (2 to 8 atoms): 61 to 153 s each on 8 vCPUs (Intel Xeon).", "rev-vdW-DF2 single point, with a search for lower electronic states, 4 runs (101 to 109 atoms): 30 to 52 s each on 16 vCPUs (AMD EPYC).", "optB88-vdW single point, with a search for lower electronic states, 4 runs (101 to 109 atoms): 28 to 51 s each on 16 vCPUs (AMD EPYC, Intel Xeon).", "HSE06-D3(BJ) single point, with a search for lower electronic states (101 atoms): 16 s on one H200.", "ωB97M-V single point, with a search for lower electronic states (101 atoms): 32 s on one H200.", "rev-vdW-DF2 single points on 4 structures in the DFT code, with a search for lower electronic states (109 atoms): 170 s on 16 vCPUs (AMD EPYC).", "optB88-vdW single points on 4 structures in the DFT code, with a search for lower electronic states (109 atoms): 148 s on 16 vCPUs (AMD EPYC).", "HSE06-D3(BJ) single points on 4 structures in the DFT code, with a search for lower electronic states (109 atoms): 1,033 s on 16 vCPUs (Intel Xeon).", "ωB97M-V single points on 4 structures in the DFT code, with a search for lower electronic states (109 atoms): 5,698 s on 16 vCPUs (Intel Xeon).", "search for the lowest product with the learned potential PET-MAD and D3(BJ) (109 atoms): 433 s on 16 vCPUs (Intel Xeon).", "r²SCAN+rVV10 search near a path's top in the DFT code, with the learned potential PET-MAD choosing the steps, 2 runs (109 atoms): 218 to 323 s each on 16 vCPUs (AMD EPYC).", "HSE06-D3(BJ) single point, with a search for lower electronic states, 3 runs (104 to 109 atoms): 181 to 323 s each on 16 vCPUs (AMD EPYC, Intel Xeon).", "ωB97M-V single point, with a search for lower electronic states, 3 runs (104 to 109 atoms): 352 to 402 s each on 16 vCPUs (AMD EPYC).", "r²SCAN+rVV10 force constants by finite differences in the DFT code, 7 runs (101 to 109 atoms): 96 to 1,111 s each on 16 vCPUs (AMD EPYC, Intel Xeon).", "r²SCAN+rVV10 force constants by finite differences in the DFT code, 2 runs (2 to 8 atoms): 22 to 174 s each on 8 vCPUs (AMD EPYC)."]}